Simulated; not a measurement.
{"material": "amorphous Ta₀.₆Y₀.₄O₂.₁ on 4H-SiC", "family": "amorphous insulators on GaN and silicon carbide", "design": {"channel": "4H-SiC", "host": "Ta", "guest": "Y", "share": 0.4, "nitrogen": 0}, "what": "one periodic stack of amorphous Ta₀.₆Y₀.₄O₂.₁ and 4H-SiC(0001), with two interfaces", "formula": "Ta18Y12C120H24O75Si120", "method": "Quenched from the melt with the learned potential PET-MAD, and partly relaxed in r²SCAN with the channel's inner planes held. The barriers use this stack's line-up, HSE06 edges for the channel, and dielectric-dependent PBE0 edges for the vibrating glass. The channel is two mirrored halves, whose backs are capped with hydrogen and face each other across a gap.", "check_against_measurements": {"summary": "Barriers for holes were compared with 18 photoemission values from three groups, mostly of simple oxides on GaN. A change of insulator within one group's values was 0.63 eV off, against 1.03 eV for predicting no change, but among the metal oxides alone it was hardly better than predicting no change. Barriers for electrons failed the same check (1.6 eV off, no better than no change), and oxynitrides, the interface's own dipole and the other properties are unchecked.", "properties": {"barrier for holes": {"bar": "missed, with an error in a change of 0.63 eV, where 0.5 was allowed and predicting no change gives 1.03", "least_change_taken_as_resolved": "0.65 eV"}}, "failed": {"barrier for electrons": "an error in a change of 1.63 eV, against a bar of 0.50 and 1.60 for predicting no change"}}, "known_limit": "Against 12 measured cases on GaN and SiC, ten of this method's conduction edges were within about 0.8 eV, as often high as low. MgO's was about 3 eV too low, and that of an oxide of Al and Ti 1.5 eV too high. So a change in the barrier for electrons between insulators was no better than predicting none.", "caveats": ["By our own rule, a cell is partly crystallised if its cations' strongest Bragg peak is over half a perfect crystal's. Glassy ones have 0.15 to 0.4 of it, and some lie between.", "The hybrid's gaps of these glasses can miss those of real films by about 2 eV either way. Silica's is 9.9 eV against a measured 8.9 (Afanas'ev and Stesmans, 2000), and MgO's barriers on GaN are 2.3 eV for holes and 0.1 for electrons, against a measured 1.2 and 2.8 (Supardan and colleagues, 2019)."], "quench_ps": 14.1, "partly_crystallised": false, "strongest_bragg_peak_of_the_cations": 0.234, "barriers_ev": {"electrons": -0.239, "holes": 2.86}, "r2scan_gap_at_one_k_point_ev": 2.146, "largest_force_left_ev_angstrom": 0.071, "structure_from_learned_potential": {"lattice_angstrom": [[9.228, 5.328, 0.0], [-9.228, 5.328, 0.0], [0.0, 0.0, 44.808]], "sites_fractional": [["Si", 0.0048, 0.51, 0.6144], ["Si", 0.1695, 0.8358, 0.6097], ["Si", 0.0043, 0.9988, 0.6117], ["Si", 0.1666, 0.3292, 0.6121], ["Si", 0.3312, 0.6682, 0.6131], ["Si", 0.3342, 0.1666, 0.6107], ["Si", 0.4971, 0.4981, 0.6109], ["Si", 0.667, 0.8352, 0.614], ["Si", 0.5, 0.0039, 0.6085], ["Si", 0.6667, 0.3353, 0.611], ["Si", 0.8266, 0.6636, 0.6128], ["Si", 0.8335, 0.1667, 0.6132], ["C", 0.1681, 0.6681, 0.5972], ["C", 0.3332, 0.0024, 0.5957], ["C", 0.1675, 0.1654, 0.5969], ["C", 0.3304, 0.5001, 0.5985], ["C", 0.5004, 0.8339, 0.5985], ["C", 0.4993, 0.3327, 0.5967], ["C", 0.664, 0.668, 0.5979], ["C", 0.8353, 0.0006, 0.5991], ["C", 0.6707, 0.1698, 0.5972], ["C", 0.8353, 0.502, 0.5985], ["C", 0.9969, 0.8297, 0.5981], ["C", 0.0006, 0.3368, 0.6004], ["Si", 0.1667, 0.6663, 0.5555], ["Si", 0.333, 0.0005, 0.5545], ["Si", 0.1668, 0.1664, 0.5552], ["Si", 0.3325, 0.5001, 0.5559], ["Si", 0.5, 0.8326, 0.5559], ["Si", 0.4997, 0.3331, 0.5551], ["Si", 0.6663, 0.6673, 0.5559], ["Si", 0.8335, 0.9999, 0.5562], ["Si", 0.6681, 0.1677, 0.5553], ["Si", 0.8342, 0.5008, 0.556], ["Si", 0.9987, 0.8323, 0.5557], ["Si", 0.9999, 0.3343, 0.5566], ["C", 0.1667, 0.5, 0.5415], ["C", 0.3333, 0.8333, 0.5415], ["C", 0.1667, 1.0, 0.5415], ["C", 0.3333, 0.3333, 0.5415], ["C", 0.5, 0.6667, 0.5415], ["C", 0.5, 0.1667, 0.5415], ["C", 0.6667, 0.5, 0.5415], ["C", 0.8333, 0.8333, 0.5415], ["C", 0.6667, 1.0, 0.5415], ["C", 0.8333, 0.3333, 0.5415], ["C", 0.0, 0.6667, 0.5415], ["C", 0.0, 0.1667, 0.5415], ["Si", 0.1667, 0.5, 0.4992], ["Si", 0.3333, 0.8333, 0.4992], ["Si", 0.1667, 1.0, 0.4992], ["Si", 0.3333, 0.3333, 0.4992], ["Si", 0.5, 0.6667, 0.4992], ["Si", 0.5, 0.1667, 0.4992], ["Si", 0.6667, 0.5, 0.4992], ["Si", 0.8333, 0.8333, 0.4992], ["Si", 0.6667, 1.0, 0.4992], ["Si", 0.8333, 0.3333, 0.4992], ["Si", 0.0, 0.6667, 0.4992], ["Si", 0.0, 0.1667, 0.4992], ["C", 0.1667, 0.6667, 0.4851], ["C", 0.3333, 0.0, 0.4851], ["C", 0.1667, 0.1667, 0.4851], ["C", 0.3333, 0.5, 0.4851], ["C", 0.5, 0.8333, 0.4851], ["C", 0.5, 0.3333, 0.4851], ["C", 0.6667, 0.6667, 0.4851], ["C", 0.8333, 0.0, 0.4851], ["C", 0.6667, 0.1667, 0.4851], ["C", 0.8333, 0.5, 0.4851], ["C", 0.0, 0.8333, 0.4851], ["C", 0.0, 0.3333, 0.4851], ["Si", 0.1667, 0.6667, 0.443], ["Si", 0.3333, 0.0, 0.443], ["Si", 0.1667, 0.1667, 0.443], ["Si", 0.3333, 0.5, 0.443], ["Si", 0.5, 0.8333, 0.443], ["Si", 0.5, 0.3333, 0.443], ["Si", 0.6667, 0.6667, 0.443], ["Si", 0.8333, 0.0, 0.443], ["Si", 0.6667, 0.1667, 0.443], ["Si", 0.8333, 0.5, 0.443], ["Si", 0.0, 0.8333, 0.443], ["Si", 0.0, 0.3333, 0.443], ["C", 1.0, 0.5, 0.4291], ["C", 0.1667, 0.8333, 0.4291], ["C", 0.0, 0.0, 0.4291], ["C", 0.1667, 0.3333, 0.4291], ["C", 0.3333, 0.6667, 0.4291], ["C", 0.3333, 0.1667, 0.4291], ["C", 0.5, 0.5, 0.4291], ["C", 0.6667, 0.8333, 0.4291], ["C", 0.5, 1.0, 0.4291], ["C", 0.6667, 0.3333, 0.4291], ["C", 0.8333, 0.6667, 0.4291], ["C", 0.8333, 0.1667, 0.4291], ["Si", 1.0, 0.5, 0.3868], ["Si", 0.1667, 0.8333, 0.3868], ["Si", 0.0, 0.0, 0.3868], ["Si", 0.1667, 0.3333, 0.3868], ["Si", 0.3333, 0.6667, 0.3868], ["Si", 0.3333, 0.1667, 0.3868], ["Si", 0.5, 0.5, 0.3868], ["Si", 0.6667, 0.8333, 0.3868], ["Si", 0.5, 1.0, 0.3868], ["Si", 0.6667, 0.3333, 0.3868], ["Si", 0.8333, 0.6667, 0.3868], ["Si", 0.8333, 0.1667, 0.3868], ["C", 0.1667, 0.6667, 0.3728], ["C", 0.3333, 0.0, 0.3728], ["C", 0.1667, 0.1667, 0.3728], ["C", 0.3333, 0.5, 0.3728], ["C", 0.5, 0.8333, 0.3728], ["C", 0.5, 0.3333, 0.3728], ["C", 0.6667, 0.6667, 0.3728], ["C", 0.8333, 0.0, 0.3728], ["C", 0.6667, 0.1667, 0.3728], ["C", 0.8333, 0.5, 0.3728], ["C", 0.0, 0.8333, 0.3728], ["C", 0.0, 0.3333, 0.3728], ["H", 0.1667, 0.6667, 0.3489], ["H", 0.3333, 0.0, 0.3489], ["H", 0.1667, 0.1667, 0.3489], ["H", 0.3333, 0.5, 0.3489], ["H", 0.5, 0.8333, 0.3489], ["H", 0.5, 0.3333, 0.3489], ["H", 0.6667, 0.6667, 0.3489], ["H", 0.8333, 0.0, 0.3489], ["H", 0.6667, 0.1667, 0.3489], ["H", 0.8333, 0.5, 0.3489], ["H", 0.0, 0.8333, 0.3489], ["H", 0.0, 0.3333, 0.3489], ["Si", 0.0047, 0.5067, 0.9993], ["Si", 0.1749, 0.8387, 0.0017], ["Si", 0.0006, 0.0055, 0.0004], ["Si", 0.1655, 0.3401, 0.9975], ["Si", 0.3338, 0.6712, 0.9997], ["Si", 0.329, 0.1692, 0.9993], ["Si", 0.5049, 0.5102, 0.9982], ["Si", 0.6673, 0.8394, 0.0001], ["Si", 0.5017, 0.0099, 0.9986], ["Si", 0.669, 0.3412, 0.9984], ["Si", 0.8425, 0.6799, 0.0005], ["Si", 0.832, 0.1708, 0.9984], ["C", 0.1692, 0.6685, 0.0147], ["C", 0.3367, 0.0078, 0.0149], ["C", 0.1657, 0.1745, 0.0133], ["C", 0.3348, 0.504, 0.0124], ["C", 0.4996, 0.8386, 0.013], ["C", 0.5005, 0.3397, 0.0123], ["C", 0.6703, 0.6734, 0.0138], ["C", 0.8328, 0.0041, 0.0137], ["C", 0.669, 0.1747, 0.0134], ["C", 0.8371, 0.5071, 0.0127], ["C", 0.0068, 0.8421, 0.0149], ["C", 0.0005, 0.338, 0.013], ["Si", 0.1672, 0.6665, 0.0565], ["Si", 0.3343, 0.0018, 0.0562], ["Si", 0.1665, 0.1684, 0.0557], ["Si", 0.3333, 0.5001, 0.0555], ["Si", 0.4996, 0.8343, 0.0557], ["Si", 0.5001, 0.3344, 0.0553], ["Si", 0.6671, 0.6677, 0.056], ["Si", 0.833, 0.0006, 0.0559], ["Si", 0.667, 0.1683, 0.0555], ["Si", 0.834, 0.5007, 0.0556], ["Si", 0.0012, 0.835, 0.0565], ["Si", 0.0001, 0.3339, 0.0555], ["C", 0.1667, 0.5, 0.0701], ["C", 0.3333, 0.8333, 0.0701], ["C", 0.1667, 1.0, 0.0701], ["C", 0.3333, 0.3333, 0.0701], ["C", 0.5, 0.6667, 0.0701], ["C", 0.5, 0.1667, 0.0701], ["C", 0.6667, 0.5, 0.0701], ["C", 0.8333, 0.8333, 0.0701], ["C", 0.6667, 1.0, 0.0701], ["C", 0.8333, 0.3333, 0.0701], ["C", 0.0, 0.6667, 0.0701], ["C", 0.0, 0.1667, 0.0701], ["Si", 0.1667, 0.5, 0.1124], ["Si", 0.3333, 0.8333, 0.1124], ["Si", 0.1667, 1.0, 0.1124], ["Si", 0.3333, 0.3333, 0.1124], ["Si", 0.5, 0.6667, 0.1124], ["Si", 0.5, 0.1667, 0.1124], ["Si", 0.6667, 0.5, 0.1124], ["Si", 0.8333, 0.8333, 0.1124], ["Si", 0.6667, 1.0, 0.1124], ["Si", 0.8333, 0.3333, 0.1124], ["Si", 0.0, 0.6667, 0.1124], ["Si", 0.0, 0.1667, 0.1124], ["C", 0.1667, 0.6667, 0.1265], ["C", 0.3333, 0.0, 0.1265], ["C", 0.1667, 0.1667, 0.1265], ["C", 0.3333, 0.5, 0.1265], ["C", 0.5, 0.8333, 0.1265], ["C", 0.5, 0.3333, 0.1265], ["C", 0.6667, 0.6667, 0.1265], ["C", 0.8333, 0.0, 0.1265], ["C", 0.6667, 0.1667, 0.1265], ["C", 0.8333, 0.5, 0.1265], ["C", 0.0, 0.8333, 0.1265], ["C", 0.0, 0.3333, 0.1265], ["Si", 0.1667, 0.6667, 0.1686], ["Si", 0.3333, 0.0, 0.1686], ["Si", 0.1667, 0.1667, 0.1686], ["Si", 0.3333, 0.5, 0.1686], ["Si", 0.5, 0.8333, 0.1686], ["Si", 0.5, 0.3333, 0.1686], ["Si", 0.6667, 0.6667, 0.1686], ["Si", 0.8333, 0.0, 0.1686], ["Si", 0.6667, 0.1667, 0.1686], ["Si", 0.8333, 0.5, 0.1686], ["Si", 0.0, 0.8333, 0.1686], ["Si", 0.0, 0.3333, 0.1686], ["C", 1.0, 0.5, 0.1825], ["C", 0.1667, 0.8333, 0.1825], ["C", 0.0, 0.0, 0.1825], ["C", 0.1667, 0.3333, 0.1825], ["C", 0.3333, 0.6667, 0.1825], ["C", 0.3333, 0.1667, 0.1825], ["C", 0.5, 0.5, 0.1825], ["C", 0.6667, 0.8333, 0.1825], ["C", 0.5, 1.0, 0.1825], ["C", 0.6667, 0.3333, 0.1825], ["C", 0.8333, 0.6667, 0.1825], ["C", 0.8333, 0.1667, 0.1825], ["Si", 1.0, 0.5, 0.2248], ["Si", 0.1667, 0.8333, 0.2248], ["Si", 0.0, 0.0, 0.2248], ["Si", 0.1667, 0.3333, 0.2248], ["Si", 0.3333, 0.6667, 0.2248], ["Si", 0.3333, 0.1667, 0.2248], ["Si", 0.5, 0.5, 0.2248], ["Si", 0.6667, 0.8333, 0.2248], ["Si", 0.5, 1.0, 0.2248], ["Si", 0.6667, 0.3333, 0.2248], ["Si", 0.8333, 0.6667, 0.2248], ["Si", 0.8333, 0.1667, 0.2248], ["C", 0.1667, 0.6667, 0.2388], ["C", 0.3333, 0.0, 0.2388], ["C", 0.1667, 0.1667, 0.2388], ["C", 0.3333, 0.5, 0.2388], ["C", 0.5, 0.8333, 0.2388], ["C", 0.5, 0.3333, 0.2388], ["C", 0.6667, 0.6667, 0.2388], ["C", 0.8333, 0.0, 0.2388], ["C", 0.6667, 0.1667, 0.2388], ["C", 0.8333, 0.5, 0.2388], ["C", 0.0, 0.8333, 0.2388], ["C", 0.0, 0.3333, 0.2388], ["H", 0.1667, 0.6667, 0.2627], ["H", 0.3333, 0.0, 0.2627], ["H", 0.1667, 0.1667, 0.2627], ["H", 0.3333, 0.5, 0.2627], ["H", 0.5, 0.8333, 0.2627], ["H", 0.5, 0.3333, 0.2627], ["H", 0.6667, 0.6667, 0.2627], ["H", 0.8333, 0.0, 0.2627], ["H", 0.6667, 0.1667, 0.2627], ["H", 0.8333, 0.5, 0.2627], ["H", 0.0, 0.8333, 0.2627], ["H", 0.0, 0.3333, 0.2627], ["O", 0.6372, 0.5603, 0.8543], ["Y", 0.6439, 0.8276, 0.763], ["O", 0.8847, 0.2581, 0.7145], ["O", 0.155, 0.3515, 0.9598], ["Ta", 0.3051, 0.4256, 0.7399], ["O", 0.686, 0.9128, 0.7121], ["Ta", 0.7964, 0.0993, 0.6913], ["Y", 0.9801, 0.1563, 0.9322], ["O", 0.3105, 0.967, 0.9092], ["O", 0.0585, 0.0264, 0.9029], ["O", 0.3331, 0.9105, 0.7484], ["Y", 0.4904, 0.7365, 0.685], ["O", 0.3135, 0.16, 0.9631], ["O", 0.3386, 0.5283, 0.9109], ["O", 0.616, 0.6642, 0.9068], ["O", 0.8017, 0.6512, 0.6492], ["Ta", 0.1519, 0.5154, 0.9316], ["Ta", 0.4663, 0.4929, 0.8806], ["Ta", 0.9593, 0.8037, 0.7689], ["Y", 0.3416, 0.1215, 0.7513], ["O", 0.7865, 0.5194, 0.7008], ["O", 0.6121, 0.2356, 0.8255], ["O", 0.3321, 0.6581, 0.9613], ["O", 0.4097, 0.6427, 0.7397], ["Y", 0.8321, 0.2664, 0.8704], ["O", 0.0723, 0.7029, 0.7664], ["Ta", 0.7178, 0.2097, 0.7916], ["Ta", 0.9588, 0.9927, 0.8663], ["O", 0.8595, 0.883, 0.7932], ["O", 0.2424, 0.3336, 0.7031], ["Ta", 0.0321, 0.6805, 0.8747], ["O", 0.0606, 0.1171, 0.836], ["O", 0.5748, 0.1805, 0.7628], ["Y", 0.7283, 0.3279, 0.7254], ["Ta", 0.4332, 0.0794, 0.6783], ["O", 0.7638, 0.0678, 0.7784], ["O", 0.1637, 0.296, 0.648], ["O", 0.5165, 0.3817, 0.9057], ["O", 0.372, 0.3213, 0.8555], ["O", 0.8594, 0.7011, 0.9644], ["O", 0.2589, 0.0796, 0.7002], ["O", 0.0117, 0.3649, 0.908], ["O", 0.1775, 0.6955, 0.8412], ["O", 0.3251, 0.1611, 0.7991], ["Y", 0.4784, 0.1731, 0.9357], ["O", 0.6193, 0.1194, 0.696], ["O", 0.8239, 0.7623, 0.7399], ["O", 0.3537, 0.8829, 0.6899], ["O", 0.9697, 0.0669, 0.6959], ["O", 0.8279, 0.1591, 0.6503], ["Ta", 0.4446, 0.9577, 0.8844], ["O", 0.9996, 0.0059, 0.9638], ["O", 0.2092, 0.5863, 0.7918], ["O", 0.998, 0.8239, 0.8567], ["O", 0.1862, 0.8455, 0.6455], ["O", 0.6077, 0.6222, 0.6952], ["O", 0.027, 0.5492, 0.6508], ["O", 0.8395, 0.3835, 0.7719], ["Ta", 0.418, 0.1968, 0.8342], ["O", 0.0252, 0.9984, 0.6482], ["Y", 0.9919, 0.5315, 0.8072], ["O", 0.4274, 0.3649, 0.7508], ["O", 0.5218, 0.5414, 0.9614], ["O", 0.594, 0.665, 0.7989], ["O", 0.4986, 0.0298, 0.644], ["O", 0.6036, 0.141, 0.8903], ["Y", 0.8487, 0.8003, 0.6886], ["O", 0.4888, 0.8367, 0.9092], ["O", 0.1483, 0.3208, 0.7644], ["O", 0.1584, 0.658, 0.904], ["O", 0.8713, 0.096, 0.8842], ["O", 0.4442, 0.8066, 0.7871], ["Ta", 0.5074, 0.7065, 0.9353], ["O", 0.0975, 0.9982, 0.7628], ["O", 0.0378, 0.7719, 0.696], ["O", 0.8694, 0.6562, 0.8038], ["O", 0.0281, 0.5172, 0.962], ["O", 0.3881, 0.5831, 0.8484], ["O", 0.3258, 0.6724, 0.6498], ["O", 0.5062, 0.0264, 0.9631], ["Ta", 0.159, 0.1587, 0.6767], ["O", 0.4932, 0.4858, 0.6469], ["O", 0.9056, 0.5028, 0.858], ["O", 0.7683, 0.8609, 0.8498], ["Ta", 0.1492, 0.7114, 0.6782], ["O", 0.188, 0.8294, 0.9664], ["O", 0.6658, 0.3546, 0.9613], ["Ta", 0.3532, 0.7062, 0.8252], ["Ta", 0.6266, 0.4683, 0.6759], ["O", 0.6484, 0.8314, 0.9628], ["O", 0.668, 0.8416, 0.6509], ["Ta", 0.2651, 0.7211, 0.7551], ["O", 0.6572, 0.3435, 0.647], ["O", 0.8351, 0.1658, 0.9625], ["O", 0.5201, 0.2876, 0.6984], ["O", 0.1908, 0.6358, 0.7159], ["O", 0.3295, 0.158, 0.6482], ["O", 0.3438, 0.0245, 0.8533], ["O", 0.4714, 0.8762, 0.8474], ["Ta", 0.7379, 0.7043, 0.8253], ["Y", 0.072, 0.8782, 0.9371], ["O", 0.9219, 0.6784, 0.9078], ["Y", 0.7113, 0.5465, 0.9331], ["Y", 0.0026, 0.1297, 0.7907], ["O", 0.8858, 0.2808, 0.8215]]}, "structure_after_r2scan": {"lattice_angstrom": [[9.228, 5.328, 0.0], [-9.228, 5.328, 0.0], [0.0, 0.0, 44.808]], "sites_fractional": [["Si", 0.0031, 0.507, 0.614], ["Si", 0.1682, 0.8337, 0.6101], ["Si", 0.0022, 0.9963, 0.6115], ["Si", 0.1652, 0.3272, 0.6123], ["Si", 0.3294, 0.6656, 0.613], ["Si", 0.3321, 0.1643, 0.6107], ["Si", 0.4963, 0.4972, 0.6115], ["Si", 0.6663, 0.8332, 0.6139], ["Si", 0.498, 0.0017, 0.6089], ["Si", 0.6655, 0.333, 0.6106], ["Si", 0.8259, 0.6613, 0.6128], ["Si", 0.8311, 0.1641, 0.6135], ["C", 0.1668, 0.6665, 0.5972], ["C", 0.3316, 0.0003, 0.5959], ["C", 0.1659, 0.1637, 0.597], ["C", 0.3295, 0.4979, 0.5987], ["C", 0.4993, 0.8324, 0.5988], ["C", 0.4979, 0.3316, 0.5971], ["C", 0.6633, 0.6663, 0.5981], ["C", 0.8341, 0.9991, 0.5992], ["C", 0.6687, 0.1672, 0.5974], ["C", 0.8341, 0.4999, 0.5983], ["C", 0.9962, 0.828, 0.5982], ["C", 0.9991, 0.3342, 0.6007], ["Si", 0.1666, 0.6662, 0.5555], ["Si", 0.3327, 0.0002, 0.5546], ["Si", 0.1667, 0.1661, 0.5552], ["Si", 0.3324, 0.4996, 0.556], ["Si", 0.4998, 0.8324, 0.5559], ["Si", 0.4993, 0.3329, 0.5552], ["Si", 0.6661, 0.6669, 0.5559], ["Si", 0.8332, 0.9996, 0.5562], ["Si", 0.6678, 0.1671, 0.5553], ["Si", 0.8341, 0.5004, 0.5559], ["Si", 0.9987, 0.8318, 0.5557], ["Si", 0.9996, 0.3338, 0.5566], ["C", 0.1667, 0.5, 0.5415], ["C", 0.3333, 0.8333, 0.5415], ["C", 0.1667, 1.0, 0.5415], ["C", 0.3333, 0.3333, 0.5415], ["C", 0.5, 0.6667, 0.5415], ["C", 0.5, 0.1667, 0.5415], ["C", 0.6667, 0.5, 0.5415], ["C", 0.8333, 0.8333, 0.5415], ["C", 0.6667, 1.0, 0.5415], ["C", 0.8333, 0.3333, 0.5415], ["C", 0.0, 0.6667, 0.5415], ["C", 0.0, 0.1667, 0.5415], ["Si", 0.1667, 0.5, 0.4992], ["Si", 0.3333, 0.8333, 0.4992], ["Si", 0.1667, 1.0, 0.4992], ["Si", 0.3333, 0.3333, 0.4992], ["Si", 0.5, 0.6667, 0.4992], ["Si", 0.5, 0.1667, 0.4992], ["Si", 0.6667, 0.5, 0.4992], ["Si", 0.8333, 0.8333, 0.4992], ["Si", 0.6667, 1.0, 0.4992], ["Si", 0.8333, 0.3333, 0.4992], ["Si", 0.0, 0.6667, 0.4992], ["Si", 0.0, 0.1667, 0.4992], ["C", 0.1667, 0.6667, 0.4851], ["C", 0.3333, 0.0, 0.4851], ["C", 0.1667, 0.1667, 0.4851], ["C", 0.3333, 0.5, 0.4851], ["C", 0.5, 0.8333, 0.4851], ["C", 0.5, 0.3333, 0.4851], ["C", 0.6667, 0.6667, 0.4851], ["C", 0.8333, 0.0, 0.4851], ["C", 0.6667, 0.1667, 0.4851], ["C", 0.8333, 0.5, 0.4851], ["C", 0.0, 0.8333, 0.4851], ["C", 0.0, 0.3333, 0.4851], ["Si", 0.1667, 0.6667, 0.443], ["Si", 0.3333, 0.0, 0.443], ["Si", 0.1667, 0.1667, 0.443], ["Si", 0.3333, 0.5, 0.443], ["Si", 0.5, 0.8333, 0.443], ["Si", 0.5, 0.3333, 0.443], ["Si", 0.6667, 0.6667, 0.443], ["Si", 0.8333, 0.0, 0.443], ["Si", 0.6667, 0.1667, 0.443], ["Si", 0.8333, 0.5, 0.443], ["Si", 0.0, 0.8333, 0.443], ["Si", 0.0, 0.3333, 0.443], ["C", 1.0, 0.5, 0.4291], ["C", 0.1667, 0.8333, 0.4291], ["C", 0.0, 0.0, 0.4291], ["C", 0.1667, 0.3333, 0.4291], ["C", 0.3333, 0.6667, 0.4291], ["C", 0.3333, 0.1667, 0.4291], ["C", 0.5, 0.5, 0.4291], ["C", 0.6667, 0.8333, 0.4291], ["C", 0.5, 1.0, 0.4291], ["C", 0.6667, 0.3333, 0.4291], ["C", 0.8333, 0.6667, 0.4291], ["C", 0.8333, 0.1667, 0.4291], ["Si", 1.0, 0.5, 0.3868], ["Si", 0.1667, 0.8333, 0.3868], ["Si", 0.0, 0.0, 0.3868], ["Si", 0.1667, 0.3333, 0.3868], ["Si", 0.3333, 0.6667, 0.3868], ["Si", 0.3333, 0.1667, 0.3868], ["Si", 0.5, 0.5, 0.3868], ["Si", 0.6667, 0.8333, 0.3868], ["Si", 0.5, 1.0, 0.3868], ["Si", 0.6667, 0.3333, 0.3868], ["Si", 0.8333, 0.6667, 0.3868], ["Si", 0.8333, 0.1667, 0.3868], ["C", 0.1667, 0.6667, 0.3728], ["C", 0.3333, 0.0, 0.3728], ["C", 0.1667, 0.1667, 0.3728], ["C", 0.3333, 0.5, 0.3728], ["C", 0.5, 0.8333, 0.3728], ["C", 0.5, 0.3333, 0.3728], ["C", 0.6667, 0.6667, 0.3728], ["C", 0.8333, 0.0, 0.3728], ["C", 0.6667, 0.1667, 0.3728], ["C", 0.8333, 0.5, 0.3728], ["C", 0.0, 0.8333, 0.3728], ["C", 0.0, 0.3333, 0.3728], ["H", 0.1667, 0.6667, 0.3489], ["H", 0.3333, 0.0, 0.3489], ["H", 0.1667, 0.1667, 0.3489], ["H", 0.3333, 0.5, 0.3489], ["H", 0.5, 0.8333, 0.3489], ["H", 0.5, 0.3333, 0.3489], ["H", 0.6667, 0.6667, 0.3489], ["H", 0.8333, 0.0, 0.3489], ["H", 0.6667, 0.1667, 0.3489], ["H", 0.8333, 0.5, 0.3489], ["H", 0.0, 0.8333, 0.3489], ["H", 0.0, 0.3333, 0.3489], ["Si", 0.0032, 0.5013, 0.9997], ["Si", 0.1738, 0.8352, 0.0017], ["Si", 0.9996, 0.9985, 0.0004], ["Si", 0.1638, 0.333, 0.9985], ["Si", 0.3327, 0.6655, 0.9999], ["Si", 0.33, 0.1654, 0.9995], ["Si", 0.5035, 0.5033, 0.9991], ["Si", 0.6661, 0.8336, 0.0003], ["Si", 0.5007, 0.0031, 0.9993], ["Si", 0.6664, 0.3331, 0.9988], ["Si", 0.8393, 0.6725, 0.0005], ["Si", 0.8315, 0.1651, 0.9988], ["C", 0.1684, 0.665, 0.0144], ["C", 0.3361, 0.0033, 0.0149], ["C", 0.1648, 0.1684, 0.0133], ["C", 0.3335, 0.4988, 0.0126], ["C", 0.4988, 0.833, 0.0131], ["C", 0.5001, 0.3349, 0.0128], ["C", 0.6692, 0.6686, 0.0138], ["C", 0.8322, 0.9989, 0.0136], ["C", 0.6682, 0.1687, 0.0136], ["C", 0.8351, 0.5012, 0.0125], ["C", 0.0044, 0.8355, 0.0147], ["C", 0.9994, 0.3334, 0.0132], ["Si", 0.1672, 0.666, 0.0564], ["Si", 0.3341, 0.001, 0.0563], ["Si", 0.1662, 0.1672, 0.0558], ["Si", 0.333, 0.4992, 0.0557], ["Si", 0.4994, 0.8332, 0.0558], ["Si", 0.5, 0.3335, 0.0555], ["Si", 0.6671, 0.667, 0.0561], ["Si", 0.8328, 0.9995, 0.0559], ["Si", 0.6669, 0.1673, 0.0557], ["Si", 0.8336, 0.4997, 0.0556], ["Si", 0.0008, 0.8339, 0.0564], ["Si", 0.9997, 0.3332, 0.0557], ["C", 0.1667, 0.5, 0.0701], ["C", 0.3333, 0.8333, 0.0701], ["C", 0.1667, 1.0, 0.0701], ["C", 0.3333, 0.3333, 0.0701], ["C", 0.5, 0.6667, 0.0701], ["C", 0.5, 0.1667, 0.0701], ["C", 0.6667, 0.5, 0.0701], ["C", 0.8333, 0.8333, 0.0701], ["C", 0.6667, 1.0, 0.0701], ["C", 0.8333, 0.3333, 0.0701], ["C", 0.0, 0.6667, 0.0701], ["C", 0.0, 0.1667, 0.0701], ["Si", 0.1667, 0.5, 0.1124], ["Si", 0.3333, 0.8333, 0.1124], ["Si", 0.1667, 1.0, 0.1124], ["Si", 0.3333, 0.3333, 0.1124], ["Si", 0.5, 0.6667, 0.1124], ["Si", 0.5, 0.1667, 0.1124], ["Si", 0.6667, 0.5, 0.1124], ["Si", 0.8333, 0.8333, 0.1124], ["Si", 0.6667, 1.0, 0.1124], ["Si", 0.8333, 0.3333, 0.1124], ["Si", 0.0, 0.6667, 0.1124], ["Si", 0.0, 0.1667, 0.1124], ["C", 0.1667, 0.6667, 0.1265], ["C", 0.3333, 0.0, 0.1265], ["C", 0.1667, 0.1667, 0.1265], ["C", 0.3333, 0.5, 0.1265], ["C", 0.5, 0.8333, 0.1265], ["C", 0.5, 0.3333, 0.1265], ["C", 0.6667, 0.6667, 0.1265], ["C", 0.8333, 0.0, 0.1265], ["C", 0.6667, 0.1667, 0.1265], ["C", 0.8333, 0.5, 0.1265], ["C", 0.0, 0.8333, 0.1265], ["C", 0.0, 0.3333, 0.1265], ["Si", 0.1667, 0.6667, 0.1686], ["Si", 0.3333, 0.0, 0.1686], ["Si", 0.1667, 0.1667, 0.1686], ["Si", 0.3333, 0.5, 0.1686], ["Si", 0.5, 0.8333, 0.1686], ["Si", 0.5, 0.3333, 0.1686], ["Si", 0.6667, 0.6667, 0.1686], ["Si", 0.8333, 0.0, 0.1686], ["Si", 0.6667, 0.1667, 0.1686], ["Si", 0.8333, 0.5, 0.1686], ["Si", 0.0, 0.8333, 0.1686], ["Si", 0.0, 0.3333, 0.1686], ["C", 1.0, 0.5, 0.1825], ["C", 0.1667, 0.8333, 0.1825], ["C", 0.0, 0.0, 0.1825], ["C", 0.1667, 0.3333, 0.1825], ["C", 0.3333, 0.6667, 0.1825], ["C", 0.3333, 0.1667, 0.1825], ["C", 0.5, 0.5, 0.1825], ["C", 0.6667, 0.8333, 0.1825], ["C", 0.5, 1.0, 0.1825], ["C", 0.6667, 0.3333, 0.1825], ["C", 0.8333, 0.6667, 0.1825], ["C", 0.8333, 0.1667, 0.1825], ["Si", 1.0, 0.5, 0.2248], ["Si", 0.1667, 0.8333, 0.2248], ["Si", 0.0, 0.0, 0.2248], ["Si", 0.1667, 0.3333, 0.2248], ["Si", 0.3333, 0.6667, 0.2248], ["Si", 0.3333, 0.1667, 0.2248], ["Si", 0.5, 0.5, 0.2248], ["Si", 0.6667, 0.8333, 0.2248], ["Si", 0.5, 1.0, 0.2248], ["Si", 0.6667, 0.3333, 0.2248], ["Si", 0.8333, 0.6667, 0.2248], ["Si", 0.8333, 0.1667, 0.2248], ["C", 0.1667, 0.6667, 0.2388], ["C", 0.3333, 0.0, 0.2388], ["C", 0.1667, 0.1667, 0.2388], ["C", 0.3333, 0.5, 0.2388], ["C", 0.5, 0.8333, 0.2388], ["C", 0.5, 0.3333, 0.2388], ["C", 0.6667, 0.6667, 0.2388], ["C", 0.8333, 0.0, 0.2388], ["C", 0.6667, 0.1667, 0.2388], ["C", 0.8333, 0.5, 0.2388], ["C", 0.0, 0.8333, 0.2388], ["C", 0.0, 0.3333, 0.2388], ["H", 0.1667, 0.6667, 0.2627], ["H", 0.3333, 0.0, 0.2627], ["H", 0.1667, 0.1667, 0.2627], ["H", 0.3333, 0.5, 0.2627], ["H", 0.5, 0.8333, 0.2627], ["H", 0.5, 0.3333, 0.2627], ["H", 0.6667, 0.6667, 0.2627], ["H", 0.8333, 0.0, 0.2627], ["H", 0.6667, 0.1667, 0.2627], ["H", 0.8333, 0.5, 0.2627], ["H", 0.0, 0.8333, 0.2627], ["H", 0.0, 0.3333, 0.2627], ["O", 0.608, 0.5202, 0.8521], ["Y", 0.6213, 0.8101, 0.7622], ["O", 0.8704, 0.2398, 0.7157], ["O", 0.1506, 0.3388, 0.9605], ["Ta", 0.2846, 0.4096, 0.7417], ["O", 0.675, 0.8989, 0.712], ["Ta", 0.7852, 0.0857, 0.6911], ["Y", 0.973, 0.1372, 0.9325], ["O", 0.3115, 0.9444, 0.908], ["O", 0.0615, 0.0119, 0.9041], ["O", 0.3078, 0.8971, 0.7487], ["Y", 0.4881, 0.7146, 0.6833], ["O", 0.3208, 0.1602, 0.9635], ["O", 0.3299, 0.5005, 0.9129], ["O", 0.6045, 0.6358, 0.9066], ["O", 0.8015, 0.6462, 0.6493], ["Ta", 0.1463, 0.493, 0.9328], ["Ta", 0.4473, 0.4615, 0.8823], ["Ta", 0.9406, 0.784, 0.7711], ["Y", 0.3207, 0.107, 0.7533], ["O", 0.7844, 0.5036, 0.7011], ["O", 0.6123, 0.2223, 0.8271], ["O", 0.3303, 0.6464, 0.9614], ["O", 0.3972, 0.6271, 0.7397], ["Y", 0.8291, 0.2411, 0.8691], ["O", 0.0593, 0.686, 0.7703], ["Ta", 0.7004, 0.1904, 0.7914], ["Ta", 0.9653, 0.9692, 0.8671], ["O", 0.824, 0.8517, 0.7937], ["O", 0.2289, 0.3212, 0.7045], ["Ta", 0.037, 0.6538, 0.8751], ["O", 0.0541, 0.0878, 0.8355], ["O", 0.5585, 0.1651, 0.7633], ["Y", 0.7154, 0.3116, 0.7256], ["Ta", 0.4217, 0.0667, 0.6786], ["O", 0.7398, 0.0442, 0.778], ["O", 0.162, 0.2938, 0.6485], ["O", 0.5132, 0.3569, 0.9063], ["O", 0.3474, 0.2796, 0.8605], ["O", 0.8513, 0.6857, 0.9639], ["O", 0.2504, 0.0722, 0.7006], ["O", 0.0062, 0.3458, 0.9086], ["O", 0.1765, 0.6632, 0.8405], ["O", 0.3279, 0.1524, 0.8013], ["Y", 0.4703, 0.1488, 0.9354], ["O", 0.6077, 0.1068, 0.6965], ["O", 0.8214, 0.7501, 0.7398], ["O", 0.3452, 0.8723, 0.6909], ["O", 0.961, 0.0573, 0.6957], ["O", 0.8215, 0.1533, 0.6506], ["Ta", 0.443, 0.9313, 0.8835], ["O", 0.9975, 0.9914, 0.9638], ["O", 0.2025, 0.5597, 0.79], ["O", 0.0252, 0.8138, 0.8601], ["O", 0.1861, 0.8432, 0.6462], ["O", 0.6139, 0.6159, 0.6963], ["O", 0.0235, 0.5436, 0.6506], ["O", 0.8254, 0.3646, 0.7726], ["Ta", 0.4147, 0.1782, 0.8365], ["O", 0.0215, 0.9936, 0.6481], ["Y", 0.9861, 0.5085, 0.8074], ["O", 0.4111, 0.3535, 0.7521], ["O", 0.5194, 0.5293, 0.962], ["O", 0.548, 0.66, 0.8049], ["O", 0.4935, 0.0234, 0.6447], ["O", 0.6032, 0.1142, 0.8893], ["Y", 0.8477, 0.7969, 0.6882], ["O", 0.4893, 0.8157, 0.9093], ["O", 0.1279, 0.29, 0.7653], ["O", 0.1645, 0.6408, 0.9043], ["O", 0.8722, 0.0725, 0.8834], ["O", 0.425, 0.796, 0.7852], ["Ta", 0.5052, 0.687, 0.9363], ["O", 0.0804, 0.979, 0.7678], ["O", 0.0322, 0.7629, 0.6957], ["O", 0.8388, 0.6276, 0.8048], ["O", 0.0261, 0.5081, 0.9622], ["O", 0.364, 0.5422, 0.8507], ["O", 0.3213, 0.6666, 0.6498], ["O", 0.5045, 0.012, 0.9636], ["Ta", 0.153, 0.1525, 0.6763], ["O", 0.4938, 0.4908, 0.6479], ["O", 0.907, 0.4773, 0.8569], ["O", 0.7736, 0.8191, 0.8542], ["Ta", 0.1445, 0.7027, 0.6781], ["O", 0.1859, 0.8288, 0.9662], ["O", 0.6593, 0.3372, 0.9618], ["Ta", 0.3541, 0.6732, 0.8238], ["Ta", 0.6291, 0.4616, 0.6757], ["O", 0.6468, 0.8197, 0.9626], ["O", 0.6678, 0.8368, 0.6511], ["Ta", 0.2506, 0.7097, 0.7556], ["O", 0.657, 0.3398, 0.6467], ["O", 0.8357, 0.1574, 0.9629], ["O", 0.5145, 0.2812, 0.6978], ["O", 0.1781, 0.6235, 0.7165], ["O", 0.3238, 0.1537, 0.6485], ["O", 0.347, 0.9985, 0.8515], ["O", 0.4674, 0.8398, 0.8469], ["Ta", 0.7072, 0.6741, 0.8256], ["Y", 0.0539, 0.8485, 0.9367], ["O", 0.9145, 0.6404, 0.9071], ["Y", 0.7049, 0.5222, 0.9331], ["Y", 0.9752, 0.1099, 0.7925], ["O", 0.8808, 0.2502, 0.8199]]}, "definitions": "The barrier for holes is the channel's valence edge less the insulator's, and that for electrons is the insulator's conduction edge less the channel's. By our own rule, the glass's valence edge passes over one filled level for every 20 anions, which in oxides usually puts it 0.2 to 0.7 eV under the highest, and with nitrogen can put it further. Its conduction edge passes over up to as many empty levels that are spread over fewer than ten atoms.", "run_times": ["r²SCAN and HSE06 on the channel's crystal (8 atoms): 8 s on 16 vCPUs (Intel Xeon).", "melt, quench and vibrations of the glass with PET-MAD, 6 runs (99 atoms): 1,060 to 2,200 s each on 4 vCPUs (AMD EPYC, Intel Xeon).", "r²SCAN relaxation of the glass in the DFT code, 6 runs (99 atoms): 220 to 513 s each on 16 vCPUs (AMD EPYC, Intel Xeon).", "levels of the glass in the DFT code, once with HSE06 and twice with dielectric-dependent PBE0, 6 runs (99 atoms): 176 to 459 s each on 16 vCPUs (AMD EPYC, Intel Xeon).", "melt and quench of the insulator on the channel with PET-MAD, 10 runs (273 atoms): 1,175 to 2,125 s each on 16 vCPUs (AMD EPYC, Intel Xeon).", "r²SCAN relaxation of the stack in the DFT code, 10 runs (369 atoms): 215 to 579 s each on 16 vCPUs (AMD EPYC, Intel Xeon)."]}